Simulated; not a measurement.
{"formula": "Lu2SiO5", "space_group": "C2/c", "property": "point defect", "of": {"defect": "O vacancy", "site": ["O", "8f", 0.0889, 0.4918, 0.1367]}, "method": {"name": "r²SCAN supercell at one k-point, searched from several starting structures in PBEsol, corrected for its size, and set against HSE06's band edges", "program": "VASP 6.6.1, with our DFT code for the band edges and the permittivity, and pydefect 0.10.1 for the correction", "known_error": "Seven anion vacancies' levels were 0.6 eV from measured ones on average; formation energies were 0.5 eV off for Schottky and Frenkel pairs, nearly all in halides, and a like calculation of neutral oxygen vacancies was 0.8 eV off."}, "notes": ["Charges from +2 to 0 were calculated, in a supercell of 96 atoms whose images lie 10.2 Å apart. There, at one mean-value k-point, away from Γ, VASP relaxed seven defect structures with PBEsol, and then, with r²SCAN, the best at each charge that the defect held. A relaxation stops, often at its first step in the second functional, once it is predicted to gain under 4 meV more in the first or 8 meV in the second, and that gain is counted. One that runs out of steps may have up to 50 meV left. The size correction (after Kumagai and Oba) uses a static permittivity of 9.4 to 12.2 by axis. Of three sites it is on the one that is lowest at a charge of +2, by 0.38 and 0.78 eV in PBEsol. Its other charges were started only there, and on another site its levels may differ. Of the five sites that O has, only three were calculated.", "The remaining notes are on the crystal's structure and ground state.", "The gap in r²SCAN is typically 20 to 30% too narrow, by our tests."], "caution": "Some of these results are doubtful; see the notes after them.", "structure": {"cell": {"a": 14.256, "b": 6.641, "c": 10.225, "beta": 122.16}, "sites": [["Lu", "8f", 0.0371, 0.2438, 0.4675], ["Lu", "8f", 0.1408, 0.1225, 0.8371], ["Si", "8f", 0.1823, 0.4076, 0.3067], ["O", "8f", 0.0177, 0.0969, 0.8976], ["O", "8f", 0.0889, 0.4918, 0.1367], ["O", "8f", 0.1203, 0.2108, 0.325], ["O", "8f", 0.2018, 0.1502, 0.6769], ["O", "8f", 0.202, 0.4281, 0.9367]], "relaxed_in": "r²SCAN", "starting_structure": "a measured one from the Crystallography Open Database"}, "values": {"host_band_gap_eV": 6.25, "stable_charges": [2, 0], "further_charges_may_be_stable": true, "transition_levels": [{"charges": "+2/0", "above_valence_band_eV": 3.52, "below_conduction_band_eV": 2.73}], "formation_energy_with_fermi_level_at_valence_band_top_eV": {"+2": -5.72, "+1": -1.79, "0": 1.32}, "formation_energy_with_fermi_level_in_mid_gap_eV": 0.53, "growth_for_these_energies": {"favours_the_defect": "most", "chemical_potentials_from_elements_at_0_K_eV": {"O": -4.83}, "in_equilibrium_with": ["elemental Si", "solid Lu₂O₃ from the Materials Project"]}, "opposite_growth": {"chemical_potentials_from_elements_at_0_K_eV": {"O": -1.1}, "in_equilibrium_with": ["O₂ gas at 1000 K and 1 bar"], "adds_to_formation_energy_eV": 3.73}, "capture_of_a_carrier": {"charge_before": 1, "captures": "electron", "zero_phonon_line_eV": 3.14, "relaxation_energy_eV": 1.4, "mean_phonon_energy_meV": 66, "huang_rhys_factor": 21.3, "classical_barrier_to_nonradiative_capture_eV": 0.54, "emission_peak_if_radiative_eV": 1.74, "emission_width_at_300_K_eV": 0.77}}, "ground_state": {"method": "r²SCAN", "program": "our DFT code", "energy_above_hull_meV_per_atom": 0, "magnetic_order": "none"}, "notes_on_the_results": {"notes": ["Aligned by the mean electrostatic potential, HSE06's valence-band top lies 0.91 eV below r²SCAN's, and its conduction-band bottom 0.32 eV above r²SCAN's, whose gap is 5.02 eV with the supercell's settings. Unless it is said below, a deep level stays put while those edges move, so its depth changes by that edge's shift.", "The level (+2/0) takes more than one electron at once (negative U), and there the charge +1 lies 0.41 eV higher.", "At a charge of +2, its nearest Si (at first 1.63 Å away) moves about 0.85 Å outwards. At a charge of 0, its nearest Si (at first 1.63 Å away) moves about 0.25 Å inwards.", "At a charge of +1 the defect can capture an electron from the conduction-band bottom, which frees 3.14 eV. The atoms then move, by 3.3 amu^½ Å in mass-weighted distance, and give 1.40 eV to phonons, so the emission peaks at 1.74 eV. Of that relaxation, 0.37 eV is the correction for the cell's size, mostly for the ions' polarisation beyond it. The motion and its forces are only those within the cell. By the forces that set off that motion, the phonons' mean energy is 66 meV, and so the Huang–Rhys factor is 21. That makes the band 0.71 eV wide at half its height in the cold, and 0.77 eV at 300 K. The two states' parabolas cross 0.54 eV up, which is the classical barrier to capture without light. Any error in HSE06's gap passes into these energies. This capture is at the level (+1/0), 3.11 eV above the valence-band top and 3.14 eV below the conduction-band bottom. That isn't among the levels above, since the state at a charge of +1 misses being stable by 0.41 eV where it comes nearest. In that state, with one unpaired electron and 51% of the atoms' spin on one Si and one O, its nearest Si (at first 1.63 Å away) moves by under 0.05 Å on average. Stiff modes rule the phonons' mean energy, so the Huang–Rhys factor is a lower bound. In our tests in GaN, this method's emission peaks were 0.15 to 0.9 eV too low.", "No run was made at a negative charge, since the search stops where PBEsol shows no level of the defect's own for more electrons, so such a state isn't ruled out.", "O₂ is taken as no richer than at 1000 K and 1 bar, and all else is at 0 K. With the Fermi level less than 2.86 eV above the valence-band top its energy is below zero, so it would form until it had pushed the Fermi level back.", "HSE06 often makes so wide a gap too narrow, by a few tenths of an eV or, in the widest, by over 2 eV, so levels may lie further from one edge or both than is given, and one just inside the true gap may be missed. The edges' error also passes into the formation energies of charged states, and of those with a shallow or localised carrier.", "The remaining notes are on the crystal's structure and ground state.", "An estimate puts this formula's other structure higher. It rests on a stored DFT result in our DFT code's r²SCAN."]}, "run_times": {"this_property": ["Our DFT code, r²SCAN single point (32 atoms, 30 k-points): 24 s on 4 vCPUs (AMD EPYC).", "Our DFT code, HSE06 single point (32 atoms, 16 k-points): 1.9 min on 16 vCPUs (AMD EPYC).", "Our DFT code, r²SCAN single point with band energies (32 atoms, 60 k-points, bands at 4 k-points): 16 s on 16 vCPUs (AMD EPYC).", "Our DFT code, r²SCAN DFPT Γ-point phonons, permittivity and Born charges with their ground state (32 atoms, 30 k-points, further k-points of its own for the field's response): 1.9 min on 16 vCPUs (AMD EPYC).", "pydefect, finite-size charge corrections, 9 runs: 2 to 4 s each on 4 vCPUs (AMD EPYC), summing to 25 s.", "Its runs, timed or not, include those on the perfect crystal, and any on an element, but not those behind its hull of competing phases."]}}